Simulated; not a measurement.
{"formula": "NaZnBe2F8", "space_group": "C2/m", "property": "relaxed structure and formation energy", "method": {"name": "r²SCAN", "program": "dft", "known_error": "On oxides and halides in our tests, it missed measured formation enthalpies by 0.07 eV per atom and volumes by 1% on average. Its competing phases and elements may have used any of our builds. Put on one zero, their energies agreed within 0.13 meV per atom in nine of ten, but about one magnetic run in fifty ended in another state."}, "notes": ["A learned potential took the relaxation's first steps, and DFT finished it. No distortion of lower symmetry was looked for, except any that an order of spins or orbitals brings, so the crystal may be unstable against one.", "The hull is built from a list of measured and predicted phases of these elements, in the same method. Most of those were relaxed by a learned potential and then loosely by DFT, which in a few left the potential's cell as it was.", "The states at the Fermi level are averaged over about 0.1 eV.", "A label such as F1 counts that element's sites, in the structure's order.", "Through its 6 F, Na shares edges with 2 Zn, and corners with 6 Be. Through its 6 F, Zn shares edges with 2 Na, and corners with 6 Be. Through its 4 F, Be shares corners with 3 Na and 3 Zn.", "The formation energy is relative to bcc Na, hcp Zn, hcp Be and F₂ molecules.", "Our list of phases has no other structure of this formula, so none was compared.", "Without a U, r²SCAN can turn an insulating oxide or halide with moments into a metal.", "r²SCAN can give a metal moments that are too large, or that the real one lacks, and can choose the wrong order."], "values": {"formation_energy_eV_per_atom": -2.854, "energy_above_hull_meV_per_atom": 65, "cohesive_energy_eV_per_atom": 4.29, "band_gap_eV": 0.0, "states_at_fermi_level_per_eV_per_atom": 0.34, "unenhanced_sommerfeld_coefficient_mJ_per_K2_per_mol_of_atoms": 0.8, "density_g_per_cm3": 3.07, "volume_Å3_per_atom": 11.64, "magnetic_order": "ferromagnetic", "kind_of_order_is_decided_in_this_method": true, "net_moment_μB_per_formula_unit": 1.0, "dimensions_of_bonding": 3, "is_polar": false, "nearest_neighbours_Å": {"Be–F": 1.53, "Zn–F": 1.9, "Na–F": 2.26}, "neighbours": {"Na": "6 F (2 at 2.26 and 4 at 2.34 Å) [NaF₆ octahedron, angles 71 to 109°]", "Zn": "6 F (2 at 1.90 and 4 at 2.01 Å) [ZnF₆ octahedron, angles 85 to 95°]", "Be": "4 F (1 at 1.53, 2 at 1.55 and 1 at 1.56 Å) [BeF₄ tetrahedron, angles 107 to 115°]", "F1": "1 Be at 1.56 Å and 1 Zn at 1.90 Å", "F2": "1 Be at 1.53 Å and 1 Na at 2.26 Å", "F3": "1 Be at 1.55 Å, 1 Zn at 2.01 Å and 1 Na at 2.34 Å"}, "shortest_distances_of_other_pairs_Å": {"Zn–Be": 3.24, "Na–Zn": 3.35, "Na–Be": 3.36, "Be–Be": 3.82}, "lowest_mixture_of_other_formulas": [{"formula": "NaZnBeF5", "space_group": "C2/c", "share_of_atoms": 0.667, "formation_energy_eV_per_atom": -3.059, "structure_is_from": "our own calculations"}, {"formula": "BeF2", "space_group": "P3_121", "share_of_atoms": 0.25, "formation_energy_eV_per_atom": -3.503, "structure_is_from": "the Materials Project"}, {"formula": "F2", "space_group": "C2/c", "share_of_atoms": 0.083, "formation_energy_eV_per_atom": -0.048, "structure_is_from": "the Materials Project"}], "energy_above_that_mixture_meV_per_atom": 65}, "structure": {"cell": {"a": 7.869, "b": 5.292, "c": 6.707, "beta": 91.18}, "sites": [["Na", "2a", 0, 0, 0], ["Zn", "2c", 0, 0, 0.5], ["Be", "4i", 0.3648, 0, 0.7333], ["F", "4i", 0.2383, 0, 0.5511], ["F", "4i", 0.2814, 0, 0.9367], ["F", "8j", 0.0257, 0.2565, 0.2823]], "relaxed_in": "r²SCAN", "before_relaxation": {"source": "a calculated one from the Alexandria database", "space_group": "C2/m", "cell": {"a": 8.09, "b": 5.371, "c": 6.868, "beta": 90.58}, "sites": [["Na", "2a", 0, 0, 0], ["Zn", "2c", 0, 0, 0.5], ["Be", "4i", 0.3609, 0, 0.731], ["F", "4i", 0.2367, 0, 0.5553], ["F", "4i", 0.2785, 0, 0.9329], ["F", "8j", 0.0308, 0.2577, 0.2824]]}}, "notes_on_the_results": {"notes": ["Its Fermi level lies about 0.2 eV below a gap of about 7.4 eV, with 1 hole between them for every 12 atoms."]}, "run_times": {"relaxation_and_ground_state": ["The learned potential PET-MAD, first guess at the structure, which DFT may not use (12 atoms): 8 s on 4 vCPUs (AMD EPYC).", "r²SCAN single point, 5 runs (12 atoms): from 8 s (60 k-points, spin-polarised) to 22 s (144 k-points, spin-polarised, light settings) on 4 vCPUs (Intel Xeon), summing to 68 s.", "r²SCAN single point, 9 runs (spin-polarised): from 8 s (24 atoms, 72 k-points, light settings) to 71 s (24 atoms, 384 k-points) on 16 vCPUs (Intel Xeon), summing to 3.6 min.", "r²SCAN relaxation, 4 runs (spin-polarised): from 38 s (12 atoms, 288 k-points, 8 steps) to 2.2 min (48 atoms, 192 k-points, 2 steps) on 16 vCPUs (Intel Xeon), summing to 6.4 min.", "r²SCAN single point with band energies, 2 runs (12 atoms, 768 k-points, spin-polarised): 30 s (bands at 30 k-points) and 39 s (bands at 432 k-points) on 16 vCPUs (Intel Xeon).", "Together these used 3.1 vCPU-hours."]}}